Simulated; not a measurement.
{"material": "amorphous Ga₀.₅Mg₀.₅O₀.₉₁N₀.₂₃ on 4H-SiC", "family": "amorphous insulators on GaN and silicon carbide", "design": {"channel": "4H-SiC", "host": "Ga", "guest": "Mg", "share": 0.5, "nitrogen": 0.2}, "what": "one cell of amorphous Ga₀.₅Mg₀.₅O₀.₉₁N₀.₂₃", "formula": "Ga30Mg30N14O54", "method": "Quenched from the melt with the learned potential PET-MAD, which also gave the vibrations, and relaxed with its cell in r²SCAN (our DFT code). The gap with vibrations is from one snapshot, so its difference from the gap at rest is noisy. A gap is at Γ. It passes over one filled level for every 20 anions, and up to as many empty ones that are spread over fewer than ten atoms. The optical permittivity is from r²SCAN in VASP.", "check_against_measurements": {"summary": "Barriers for holes were compared with 18 photoemission values from three groups, mostly of simple oxides on GaN. A change of insulator within one group's values was 0.63 eV off, against 1.03 eV for predicting no change, but among the metal oxides alone it was hardly better than predicting no change. Barriers for electrons failed the same check (1.6 eV off, no better than no change), and oxynitrides, the interface's own dipole and the other properties are unchecked.", "properties": {"barrier for holes": {"bar": "missed, with an error in a change of 0.63 eV, where 0.5 was allowed and predicting no change gives 1.03", "least_change_taken_as_resolved": "0.65 eV"}}, "failed": {"barrier for electrons": "an error in a change of 1.63 eV, against a bar of 0.50 and 1.60 for predicting no change"}}, "known_limit": "Against 12 measured cases on GaN and SiC, ten of this method's conduction edges were within about 0.8 eV, as often high as low. MgO's was about 3 eV too low, and that of an oxide of Al and Ti 1.5 eV too high. So a change in the barrier for electrons between insulators was no better than predicting none.", "caveats": ["By our own rule, a cell is partly crystallised if its cations' strongest Bragg peak is over half a perfect crystal's. Glassy ones have 0.15 to 0.4 of it, and some lie between.", "The hybrid's gaps of these glasses can miss those of real films by about 2 eV either way. Silica's is 9.9 eV against a measured 8.9 (Afanas'ev and Stesmans, 2000), and MgO's barriers on GaN are 2.3 eV for holes and 0.1 for electrons, against a measured 1.2 and 2.8 (Supardan and colleagues, 2019)."], "quench_ps": 14.4, "partly_crystallised": false, "density_g_cm3": 4.127, "optical_permittivity_zz": 3.552, "gap_ev": {"r2scan": 2.243, "hse06": 3.144, "dielectric_dependent_pbe0": 4.139, "dielectric_dependent_pbe0_with_vibrations": 3.869}, "cations": {"Ga": {"anions_around": 4.067, "median_bond_angstrom": 1.89}, "Mg": {"anions_around": 4.467, "median_bond_angstrom": 2.057}}, "largest_force_left_ev_angstrom": 0.039, "structure_from_learned_potential": {"lattice_angstrom": [[11.606, 0.0, 0.0], [0.0, 11.606, 0.0], [0.0, 0.0, 11.606]], "sites_fractional": [["O", 0.297, 0.8439, 0.6434], ["O", 0.7863, 0.392, 0.8071], ["Ga", 0.0214, 0.3891, 0.1104], ["O", 0.2933, 0.4014, 0.4897], ["O", 0.5502, 0.566, 0.8523], ["Ga", 0.2308, 0.6019, 0.1616], ["O", 0.0867, 0.242, 0.5965], ["Mg", 0.0354, 0.6603, 0.7076], ["O", 0.2501, 0.5909, 0.3255], ["Ga", 0.779, 0.9661, 0.239], ["O", 0.444, 0.0991, 0.2338], ["Ga", 0.8916, 0.9179, 0.6926], ["O", 0.5355, 0.7054, 0.6588], ["Ga", 0.8993, 0.9288, 0.9746], ["O", 0.354, 0.5238, 0.7523], ["Ga", 0.3607, 0.7968, 0.0074], ["O", 0.0916, 0.4782, 0.685], ["Mg", 0.4298, 0.7777, 0.5114], ["Ga", 0.5, 0.5503, 0.697], ["O", 0.8823, 0.6071, 0.7742], ["Ga", 0.3457, 0.2832, 0.9049], ["Ga", 0.1095, 0.1538, 0.2292], ["Ga", 0.05, 0.958, 0.3755], ["Ga", 0.9432, 0.6435, 0.1123], ["O", 0.0396, 0.4152, 0.4097], ["N", 0.8915, 0.3641, 0.2022], ["Ga", 0.5543, 0.7401, 0.8187], ["O", 0.957, 0.1195, 0.1818], ["N", 0.363, 0.379, 0.0295], ["Mg", 0.2053, 0.7232, 0.4276], ["Ga", 0.1812, 0.0096, 0.9286], ["N", 0.7724, 0.9547, 0.0712], ["O", 0.6241, 0.4785, 0.6231], ["O", 0.4972, 0.2976, 0.8497], ["O", 0.57, 0.1294, 0.0061], ["N", 0.3179, 0.115, 0.9296], ["Mg", 0.9524, 0.7106, 0.3997], ["O", 0.5694, 0.9182, 0.8112], ["Mg", 0.1477, 0.8473, 0.1796], ["Ga", 0.6517, 0.9797, 0.6859], ["Mg", 0.1825, 0.1336, 0.5013], ["Mg", 0.8091, 0.216, 0.8102], ["N", 0.5526, 0.2201, 0.4505], ["Mg", 0.6441, 0.5952, 0.4943], ["Mg", 0.621, 0.4086, 0.8493], ["Mg", 0.4312, 0.052, 0.071], ["Ga", 0.86, 0.0849, 0.4894], ["N", 0.8993, 0.0704, 0.6426], ["O", 0.8872, 0.6292, 0.2647], ["O", 0.8638, 0.4632, 0.5357], ["O", 0.4763, 0.8907, 0.0628], ["O", 0.1155, 0.2478, 0.0864], ["O", 0.8041, 0.2213, 0.99], ["Mg", 0.6481, 0.594, 0.028], ["Ga", 0.1536, 0.909, 0.6498], ["Mg", 0.0836, 0.3573, 0.8075], ["O", 0.6771, 0.1245, 0.7448], ["O", 0.5304, 0.954, 0.5726], ["O", 0.6608, 0.7401, 0.9366], ["O", 0.9524, 0.7778, 0.9838], ["Mg", 0.3829, 0.2799, 0.394], ["N", 0.214, 0.8732, 0.0085], ["Mg", 0.6255, 0.8973, 0.9843], ["O", 0.1539, 0.6844, 0.823], ["Mg", 0.7898, 0.4995, 0.677], ["Ga", 0.1164, 0.7465, 0.9613], ["Mg", 0.3372, 0.9978, 0.3285], ["N", 0.1004, 0.6816, 0.1124], ["Mg", 0.8652, 0.468, 0.3448], ["Mg", 0.7667, 0.3769, 0.0829], ["N", 0.7192, 0.1206, 0.2342], ["Ga", 0.8842, 0.4936, 0.8959], ["O", 0.1566, 0.4531, 0.173], ["O", 0.0785, 0.8053, 0.3353], ["O", 0.3984, 0.7653, 0.8492], ["O", 0.6855, 0.8485, 0.3061], ["N", 0.8279, 0.5694, 0.0249], ["N", 0.3663, 0.6531, 0.088], ["O", 0.0617, 0.1539, 0.3855], ["Mg", 0.5275, 0.3044, 0.0485], ["O", 0.6011, 0.6087, 0.1936], ["Ga", 0.5749, 0.4628, 0.2638], ["Ga", 0.991, 0.2746, 0.4695], ["Ga", 0.2833, 0.1351, 0.7637], ["Mg", 0.8222, 0.7229, 0.8877], ["O", 0.3146, 0.643, 0.546], ["N", 0.8778, 0.9556, 0.3859], ["O", 0.0184, 0.4237, 0.9507], ["Ga", 0.4782, 0.1053, 0.5385], ["Mg", 0.4218, 0.9198, 0.723], ["O", 0.1689, 0.0039, 0.2556], ["Ga", 0.5763, 0.1736, 0.2926], ["O", 0.8261, 0.8928, 0.8331], ["O", 0.4318, 0.4352, 0.3224], ["Ga", 0.854, 0.2149, 0.2627], ["O", 0.5991, 0.3152, 0.203], ["O", 0.6915, 0.4728, 0.376], ["O", 0.0523, 0.6503, 0.5215], ["Ga", 0.7565, 0.8521, 0.4516], ["Mg", 0.2948, 0.6888, 0.7248], ["O", 0.3384, 0.1148, 0.4599], ["Ga", 0.7174, 0.1127, 0.0683], ["O", 0.1346, 0.9737, 0.5075], ["N", 0.8375, 0.2346, 0.4324], ["Mg", 0.5359, 0.1359, 0.8349], ["O", 0.5057, 0.6488, 0.4129], ["Mg", 0.6866, 0.3329, 0.482], ["Mg", 0.456, 0.7148, 0.2496], ["Mg", 0.3947, 0.5397, 0.9452], ["Ga", 0.0293, 0.1352, 0.7076], ["Mg", 0.1926, 0.425, 0.3452], ["Mg", 0.9733, 0.1767, 0.006], ["O", 0.0236, 0.0242, 0.965], ["Ga", 0.2563, 0.3287, 0.1316], ["O", 0.0187, 0.828, 0.6771], ["O", 0.7793, 0.6958, 0.4552], ["Ga", 0.0188, 0.4989, 0.546], ["Ga", 0.3737, 0.5436, 0.4308], ["O", 0.9811, 0.2252, 0.8277], ["O", 0.2455, 0.2965, 0.7735], ["O", 0.4228, 0.0993, 0.6992], ["Mg", 0.7245, 0.6791, 0.2839], ["O", 0.7531, 0.8842, 0.6078], ["N", 0.1559, 0.0377, 0.7524], ["O", 0.2419, 0.2645, 0.2769], ["O", 0.6297, 0.4282, 0.0119], ["O", 0.3535, 0.8278, 0.3558], ["Mg", 0.2554, 0.4284, 0.6511]]}, "structure_after_r2scan": {"lattice_angstrom": [[11.639, -0.295, 0.033], [-0.295, 11.855, 0.304], [0.033, 0.304, 11.333]], "sites_fractional": [["O", 0.299, 0.8437, 0.6406], ["O", 0.79, 0.3996, 0.7964], ["Ga", 0.0259, 0.3884, 0.1065], ["O", 0.2978, 0.4023, 0.4948], ["O", 0.5482, 0.5797, 0.8615], ["Ga", 0.2295, 0.6009, 0.164], ["O", 0.0867, 0.241, 0.5984], ["Mg", 0.0381, 0.6621, 0.7002], ["O", 0.2444, 0.587, 0.3312], ["Ga", 0.7775, 0.9697, 0.2398], ["O", 0.4385, 0.0911, 0.2381], ["Ga", 0.8963, 0.9073, 0.6848], ["O", 0.5224, 0.7242, 0.6631], ["Ga", 0.8993, 0.9293, 0.9771], ["O", 0.3484, 0.5322, 0.7701], ["Ga", 0.3592, 0.7976, 0.0093], ["O", 0.0928, 0.4762, 0.6869], ["Mg", 0.4247, 0.7722, 0.5119], ["Ga", 0.4911, 0.5717, 0.7053], ["O", 0.8838, 0.6165, 0.7662], ["Ga", 0.3481, 0.284, 0.903], ["Ga", 0.1025, 0.1523, 0.2325], ["Ga", 0.0475, 0.9442, 0.3743], ["Ga", 0.9418, 0.6385, 0.1129], ["O", 0.0424, 0.4144, 0.4106], ["N", 0.8933, 0.3673, 0.2002], ["Ga", 0.5581, 0.7507, 0.8253], ["O", 0.9488, 0.1241, 0.1847], ["N", 0.3703, 0.3749, 0.0286], ["Mg", 0.201, 0.7146, 0.429], ["Ga", 0.182, 0.0106, 0.9334], ["N", 0.7723, 0.9634, 0.0696], ["O", 0.6156, 0.5002, 0.6433], ["O", 0.4992, 0.2986, 0.8411], ["O", 0.5688, 0.1309, 0.0041], ["N", 0.3162, 0.1177, 0.9348], ["Mg", 0.9446, 0.7026, 0.4034], ["O", 0.5791, 0.9212, 0.8153], ["Mg", 0.1421, 0.8444, 0.1781], ["Ga", 0.664, 0.9881, 0.6852], ["Mg", 0.1765, 0.1327, 0.5047], ["Mg", 0.8089, 0.2316, 0.8136], ["N", 0.5495, 0.2232, 0.447], ["Mg", 0.635, 0.5808, 0.485], ["Mg", 0.6192, 0.4201, 0.8291], ["Mg", 0.4304, 0.0459, 0.0743], ["Ga", 0.8761, 0.0783, 0.4765], ["N", 0.9092, 0.0567, 0.6331], ["O", 0.8786, 0.6287, 0.2658], ["O", 0.8628, 0.4627, 0.5301], ["O", 0.4774, 0.8848, 0.0781], ["O", 0.1148, 0.2508, 0.0868], ["O", 0.8068, 0.2281, 0.9922], ["Mg", 0.6526, 0.5865, 0.0182], ["Ga", 0.1598, 0.9103, 0.6472], ["Mg", 0.0848, 0.3484, 0.8046], ["O", 0.6868, 0.1314, 0.7415], ["O", 0.5389, 0.9668, 0.575], ["O", 0.6674, 0.7445, 0.9437], ["O", 0.9516, 0.783, 0.0001], ["Mg", 0.3838, 0.2843, 0.4014], ["N", 0.216, 0.8719, 0.0086], ["Mg", 0.6276, 0.8941, 0.992], ["O", 0.1483, 0.6906, 0.8236], ["Mg", 0.7898, 0.5167, 0.6658], ["Ga", 0.1146, 0.7483, 0.9633], ["Mg", 0.3229, 0.9975, 0.3425], ["N", 0.0998, 0.6745, 0.1162], ["Mg", 0.8611, 0.4666, 0.3411], ["Mg", 0.7707, 0.3801, 0.0756], ["N", 0.7132, 0.1178, 0.2369], ["Ga", 0.8908, 0.4963, 0.8863], ["O", 0.1646, 0.449, 0.1685], ["O", 0.0735, 0.7984, 0.3351], ["O", 0.4012, 0.7765, 0.8515], ["O", 0.6808, 0.8441, 0.3056], ["N", 0.8334, 0.5663, 0.0156], ["N", 0.3672, 0.6548, 0.0921], ["O", 0.0513, 0.1509, 0.392], ["Mg", 0.5318, 0.3019, 0.0398], ["O", 0.6106, 0.5981, 0.1854], ["Ga", 0.5737, 0.4556, 0.2585], ["Ga", 0.9911, 0.2734, 0.4707], ["Ga", 0.2866, 0.1371, 0.7635], ["Mg", 0.8287, 0.7221, 0.8911], ["O", 0.3142, 0.6334, 0.5531], ["N", 0.8781, 0.9474, 0.3831], ["O", 0.0186, 0.4209, 0.9423], ["Ga", 0.4774, 0.1078, 0.5417], ["Mg", 0.4295, 0.9176, 0.7214], ["O", 0.1579, 0.0047, 0.2512], ["Ga", 0.5705, 0.1706, 0.2914], ["O", 0.8378, 0.8874, 0.833], ["O", 0.4276, 0.4381, 0.3169], ["Ga", 0.8487, 0.2177, 0.2602], ["O", 0.5981, 0.3137, 0.1996], ["O", 0.6856, 0.4617, 0.3799], ["O", 0.0515, 0.6448, 0.5204], ["Ga", 0.7521, 0.8438, 0.4551], ["Mg", 0.2939, 0.6937, 0.7345], ["O", 0.3342, 0.118, 0.4693], ["Ga", 0.7144, 0.1149, 0.0667], ["O", 0.147, 0.9694, 0.4948], ["N", 0.8385, 0.2281, 0.4328], ["Mg", 0.5415, 0.143, 0.8291], ["O", 0.503, 0.6518, 0.4085], ["Mg", 0.6952, 0.3142, 0.475], ["Mg", 0.4537, 0.7387, 0.2419], ["Mg", 0.3953, 0.5402, 0.956], ["Ga", 0.0277, 0.1275, 0.7118], ["Mg", 0.1961, 0.4189, 0.3468], ["Mg", 0.972, 0.1729, 0.0082], ["O", 0.0277, 0.0254, 0.9751], ["Ga", 0.2591, 0.3275, 0.1339], ["O", 0.0216, 0.8249, 0.6633], ["O", 0.7718, 0.6902, 0.4598], ["Ga", 0.0197, 0.493, 0.5458], ["Ga", 0.3726, 0.5442, 0.4264], ["O", 0.9783, 0.2168, 0.8272], ["O", 0.248, 0.2953, 0.7711], ["O", 0.4253, 0.0963, 0.7049], ["Mg", 0.7205, 0.6824, 0.2782], ["O", 0.7489, 0.8793, 0.6113], ["N", 0.158, 0.0361, 0.7487], ["O", 0.2379, 0.262, 0.2852], ["O", 0.6371, 0.4244, 0.9963], ["O", 0.3456, 0.827, 0.3574], ["Mg", 0.2589, 0.4435, 0.6536]]}, "run_times": ["r²SCAN and HSE06 on the channel's crystal in our DFT code (8 atoms): 8 s on 16 vCPUs (Intel Xeon).", "melt, quench and vibrations of the glass with PET-MAD, 6 runs (128 atoms): 1,529 to 3,275 s each on 4 vCPUs (AMD EPYC, Intel Xeon).", "r²SCAN relaxation of the glass in our DFT code, 6 runs (128 atoms): 129 to 700 s each on 16 vCPUs (AMD EPYC, Intel Xeon).", "levels of the glass in our DFT code, once with HSE06 and twice with dielectric-dependent PBE0, 6 runs (128 atoms): 369 to 1,504 s each on 16 vCPUs (AMD EPYC, Intel Xeon).", "melt and quench of the insulator on the channel with PET-MAD, 10 runs (303 atoms): 773 to 2,758 s each on 16 vCPUs (AMD EPYC, Intel Xeon).", "r²SCAN relaxation of the stack in our DFT code, 10 runs (399 atoms): 201 to 541 s each on 16 vCPUs (AMD EPYC, Intel Xeon)."]}